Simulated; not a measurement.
{"fragment": "P(CH3)3", "formula": "PC3H9", "face": "η₂-CuAl(001)", "about": "Part of a network of reactions for the thermal atomic layer deposition of CuAl on itself. The slab was cut from the crystal at rev-vdW-DF2's lattice (a = 12.064, b = 4.085, c = 6.914 Å), and is 11.3 Å thick, with its lowest 70% of atoms held and Al and Cu outermost. That cell is monoclinic, with β = 124.9°. In rev-vdW-DF2 it had the lowest surface energy of 43 endings of 6 low-index faces that aren't polar, each in its smallest cell, at chemical potentials midway between those of the film's equilibria with its two neighbouring solids. In rev-vdW-DF2's tests of this slab with Cl, CO and an adatom, a finer k-mesh than the energies' moved an energy of adsorption by up to 0.02 eV (1.6%), a wider cell (where the site was the same) by 0.01 eV (1.1%), and more held layers by 0.05 eV (3.6%), where the percentages are of those energies' mean size. The film is taken to be this form of the crystal, though it may grow in another, or be amorphous.", "method": "Plane-wave PAW DFT. rev-vdW-DF2 made the structures and vibrations, from starts that learned potentials proposed, and r²SCAN+rVV10, optB88-vdW and RPBE are single points on those structures. optB88-vdW is close kin to rev-vdW-DF2, so their agreement shows little, and RPBE has no dispersion, so it binds large fragments too weakly. A star marks what is adsorbed. Each fragment is alone in its cell on a clean face, where a film that grows is crowded and rough. Energies are electronic, with no zero-point energy unless they say so. The slab is Al60Cu55, with its lowest 80 atoms held, in a cell of 1.23 nm² by 30 Å, with a dipole correction. Its k-mesh is 2×2 shifted for structures and 3×3 shifted for energies, which are extrapolated from a Gaussian smearing of 0.2 eV. Each energy had a search for lower electronic states. rev-vdW-DF2's also tested for a magnet, and the other methods have spin only where it found one. Free molecules and solids were relaxed in rev-vdW-DF2 too, in cells and meshes of their own, and each method has one cutoff for them and the slab. Atoms count as bonded within 1.22 times the sum of their covalent radii plus 0.1 Å, and hollows of different stacking aren't told apart. Wavenumbers are with the slab held still, so by the reduced mass the stretch of a bond to one of its atoms is too low, by up to about half where that atom is much the lighter.", "search": "The learned potential PET-MAD relaxed 112 starts, which were made by docking it at random sites. It then tried 64 changes to the lowest. Another learned potential relaxed 144 more starts. DFT relaxed 5 of the proposed structures.", "known_errors": ["Against 9 binding energies of H, O and small molecules on Ru, Rh and Ir, derived from measurements, the mean absolute error was 0.33 eV (29% of the mean size) in rev-vdW-DF2, 0.49 (43%) in r²SCAN+rVV10, 0.33 (29%) in optB88-vdW and 0.29 (25%) in RPBE. In rev-vdW-DF2, all of them were too strong. RPBE's error is mostly that of NH₃ and two alkanes, which it binds too weakly or not at all. In rev-vdW-DF2, 7 differences between them of over 0.2 eV (0.61 on average) were 25% off, and 100% had the right sign. So rev-vdW-DF2 missed our pass mark (0.2 eV and 25%, with differences under 50% off and 85% right in sign). Trends between faces are barely tested. No measured case had a halogen, a precursor or a large ligand, or was on Mo or a compound.", "A random 75 early fragments were searched again, about three times as hard and from another seed. In rev-vdW-DF2 that found a state over 0.1 eV lower (3% of a mean formation energy) in 6 of them, by at most 0.8 eV. The larger ones among them had had about 50 to 65 starts on PET-MAD, where later ones have 112."], "adsorption_energy_eV": {"reaction": "P(CH3)3(g) → P(CH3)3*", "rev-vdW-DF2": -1.37, "r²SCAN+rVV10": -1.52, "optB88-vdW": -1.42, "RPBE": -0.62, "range": "0.90 eV, 73% of their mean size (0.15 eV without RPBE)", "signs": "agree"}, "formation_energy_eV": {"reaction": "3 CH4(g) + PH3(g) → P(CH3)3* + 3 H2(g)", "rev-vdW-DF2": -0.02, "r²SCAN+rVV10": -0.02, "optB88-vdW": -0.08, "RPBE": 1.11, "range": "1.19 eV, 387% of their mean size (0.06 eV without RPBE)", "signs": "differ, but only by RPBE's"}, "desorption": {"about": "Whole, by detailed balance with an ideal gas, assuming that every collision sticks with no barrier, on 15 sites a nm². It may react sooner. The adsorbate's atoms vibrate harmonically on a rigid slab, with imaginary modes and those under 50 cm⁻¹ raised to that, which understates the entropy of what is loosely bound.", "°C": [200, 300, 400], "rev-vdW-DF2_zero_point_change_on_adsorbing_eV": 0.04, "free_energy_of_adsorption_at_10_Pa_eV": {"rev-vdW-DF2": [-0.13, 0.12, 0.36], "r²SCAN+rVV10": [-0.28, -0.04, 0.2], "optB88-vdW": [-0.18, 0.06, 0.3], "RPBE": [0.62, 0.86, 1.1]}, "log10_rate_constant_per_s": {"rev-vdW-DF2": [2.6, 4.9, 6.6], "r²SCAN+rVV10": [1.0, 3.6, 5.4], "optB88-vdW": [2.0, 4.5, 6.1], "RPBE": [10.6, 11.5, 12.1], "range": [9.6, 7.9, 6.7], "range_without_RPBE": [1.6, 1.3, 1.2]}}, "in_rev-vdW-DF2": {"bonded": "P to 1 Al", "bonds_to_the_slab_Å": {"P5–Al(s)": [2.44]}, "own_bonds_Å": {"C1–P5": 1.83, "P5–C6": 1.83, "P5–C10": 1.83}, "bader_charge_e": -0.1, "bader_charges_e": {"C1": -0.54, "P5": 1.26, "C6": -0.55, "C10": -0.55}, "work_function_eV": {"clean": 4.09, "with_it": 3.12}, "largest_move_of_a_slab_atom_Å": 0.15, "wavenumbers_cm-1": "36 46 50 140 146 151 184 206 209 238 242 306 641 716 718 772 817 819 930 932 937 1260 1263 1284 1390 1398 1402 1406 1407 1420 2928 2932 2941 3009 3010 3022 3024 3026 3029", "poses_and_their_eV_above_it_on_the_structures_mesh": [["P to 1 Al", 0.0], ["P to 1 Cu", 0.2]], "structure_Å": "C1 0.00 0.00 3.52; H2 -1.07 -0.07 3.28; H3 0.13 0.21 4.59; H4 0.47 -0.96 3.27; P5 0.75 1.31 2.49; C6 2.48 1.42 3.09; H7 2.50 1.51 4.19; H8 2.96 2.30 2.65; H9 3.03 0.52 2.78; C10 -0.01 2.85 3.10; H11 -1.07 2.88 2.80; H12 0.06 2.92 4.20; H13 0.50 3.72 2.65; Al(s) 0.43 0.77 0.13"}, "run_times": ["a search for a fragment's poses with the learned potential PET-MAD (128 atoms): 1,311 s on 16 vCPUs (Intel Xeon).", "relaxations with a learned potential, and not DFT (128 atoms): 33 s on one shared H100.", "rev-vdW-DF2 relaxation of a slab, 6 runs (115 to 128 atoms): 109 to 663 s each on 16 vCPUs (Intel Xeon).", "rev-vdW-DF2 single point on a slab, with a search for lower electronic states, 3 runs (115 to 128 atoms): 36 to 571 s each on 16 vCPUs (AMD EPYC, Intel Xeon).", "r²SCAN+rVV10 single point on a slab, with a search for lower electronic states, 2 runs (115 to 128 atoms): 228 to 287 s each on 16 vCPUs (AMD EPYC).", "optB88-vdW single point on a slab, with a search for lower electronic states, 2 runs (115 to 128 atoms): 135 to 183 s each on 16 vCPUs (Intel Xeon).", "RPBE single point on a slab, with a search for lower electronic states, 2 runs (115 to 128 atoms): 66 to 85 s each on 16 vCPUs (AMD EPYC).", "rev-vdW-DF2 force constants of an adsorbate by finite differences in the DFT code, 3 runs (128 atoms): 1,127 to 1,261 s each on 16 vCPUs (Intel Xeon)."]}